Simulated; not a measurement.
{"formula": "Ba6Au2N", "space_group": "P2_1/c", "property": "band gap", "method": {"name": "HSE06, without phonons or spin–orbit coupling", "program": "dft", "known_error": "In our tests HSE06 left no gap in two magnets that are measured to have one of about 1 eV or more."}, "notes": ["The calculation keeps the crystal's symmetry, so it could miss a gap that needs orbitals or charges to order, or atoms to pair.", "The remaining notes are on the crystal's structure and ground state.", "r²SCAN can give a metal moments that are too large, or that the real one lacks, and can choose the wrong order."], "caution": "The crystal's structure or ground state is in some doubt; see the notes after the results.", "structure": {"cell": {"a": 7.658, "b": 8.455, "c": 13.195, "beta": 124.83}, "sites": [["Ba", "4e", 0.1237, 0.0332, 0.2363], ["Ba", "4e", 0.214, 0.7075, 0.0566], ["Ba", "4e", 0.355, 0.1624, 0.0572], ["Au", "4e", 0.2912, 0.1025, 0.7496], ["N", "2a", 0, 0, 0]], "relaxed_in": "r²SCAN", "starting_structure": "a calculated one from the Alexandria database"}, "values": {"band_gap_eV": 0.0}, "ground_state": {"method": "r²SCAN", "program": "dft", "energy_above_hull_meV_per_atom": 17, "band_gap_eV": 0.0, "band_gap_with_spin_orbit_eV": 0.0, "magnetic_order": "ferromagnetic", "kind_of_order_is_decided_in_this_method": false}, "notes_on_the_results": {"notes": ["Neither spin has a gap at the Fermi level in HSE06.", "The remaining notes are on the crystal's structure and ground state.", "The magnetic order is undecided, since a rougher run with opposed spins, which are slight within the atomic spheres, ended near or below parallel spins and wasn't followed up."]}, "run_times": {"this_property": ["HSE06 single point with band energies (18 atoms, 18 k-points, bands at 14 k-points, spin-polarised): 1.7 min on 32 vCPUs (AMD EPYC)."]}}